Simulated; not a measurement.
{"formula": "Fe4Ni15Ir", "space_group": "P4/mmm", "property": "relaxed structure and formation energy", "method": {"name": "r²SCAN", "program": "dft", "known_error": "On magnetic metals in our tests, it missed measured formation enthalpies by 0.08 eV per atom and volumes by 2% on average. Its competing phases and elements may have used any of our builds. Put on one zero, their energies agreed within 0.13 meV per atom in nine of ten, but about one magnetic run in fifty ended in another state."}, "notes": ["A learned potential took the relaxation's first steps, and DFT finished it. No distortion of lower symmetry was looked for, except any that an order of spins or orbitals brings, so the crystal may be unstable against one.", "The values with spin–orbit coupling rest on a further run, with no atom moved and the spins started along c. All the others leave it out.", "The hull is built from a list of measured and predicted phases of these elements, in the same method. Most of those were relaxed by a learned potential and then loosely by DFT, which in a few left the potential's cell as it was.", "In our tests the cohesive energies of 22 transition metals missed by 0.4 eV per atom on average, and a compound carries its elements' errors in proportion.", "The states at the Fermi level are averaged over about 0.1 eV.", "A label such as Fe1 counts that element's sites, in the structure's order.", "The formation energy is relative to ferromagnetic bcc Fe, ferromagnetic fcc Ni and fcc Ir.", "Our list of phases has no other structure of this formula, so none was compared.", "r²SCAN puts the magnetic metals Cr, Fe and Co too low in energy beside many of their compounds, so one that has been made can seem unstable, most of all where that element is among its competing phases. In our tests, the formation energies of CoSb, Co₂P, Zr₂Co, HfCo₂, FeGe, FeSi and Cr₃Si lay about 0.1 to 0.2 eV per atom above measured ones, but those of Pt's alloys with Cr or Fe (CrPt₃, FePt, FePt₃ and Fe₃Pt) lay about as far below.", "The magnetic orders were compared without spin–orbit coupling, which is strong on Ir, and can change which is lowest.", "r²SCAN can give a metal moments that are too large, or that the real one lacks, and can choose the wrong order."], "values": {"formation_energy_eV_per_atom": -0.091, "energy_above_hull_meV_per_atom": 16, "cohesive_energy_eV_per_atom": 4.87, "band_gap_eV": 0.0, "states_at_fermi_level_per_eV_per_atom": 0.77, "unenhanced_sommerfeld_coefficient_mJ_per_K2_per_mol_of_atoms": 1.81, "density_g_per_cm3": 9.77, "volume_Å3_per_atom": 11.02, "magnetic_order": "ferromagnetic", "kind_of_order_is_decided_in_this_method": true, "net_moment_μB_per_formula_unit": 24.49, "formation_energy_with_spin_orbit_eV_per_atom": -0.092, "band_gap_with_spin_orbit_eV": 0.0, "states_at_fermi_level_with_spin_orbit_per_eV_per_atom": 0.78, "dimensions_of_bonding": 3, "is_polar": false, "nearest_neighbours_Å": {"Fe–Ni": 2.48, "Ni–Ni": 2.48, "Ni–Ir": 2.5}, "neighbours": {"Fe1 and Fe2": "12 Ni at 2.48 to 2.50 Å [cuboctahedron]", "Ni1": "4 Ir at 2.50 Å and 8 Ni at 2.55 Å [cuboctahedron]", "Ni2, Ni3, Ni4 and Ni6": "4 Fe at 2.48 to 2.50 Å and 8 Ni at 2.48 to 2.50 Å [cuboctahedron]", "Ni5": "8 Ni (2 at 2.48, 4 at 2.50 and 2 at 2.55 Å), 2 Fe at 2.49 Å and 2 Ir at 2.55 Å [cuboctahedron]", "Ir": "12 Ni (4 at 2.50 and 8 at 2.55 Å) [cuboctahedron]"}, "shortest_distances_of_other_pairs_Å": {"Fe–Fe": 3.49, "Ir–Ir": 3.53, "Fe–Ir": 3.6}, "lowest_mixture_of_other_formulas": [{"formula": "FeNi3", "space_group": "Pm-3m", "share_of_atoms": 0.72, "formation_energy_eV_per_atom": -0.13, "structure_is_from": "the Materials Project"}, {"formula": "FeNi8", "space_group": "I4/mmm", "share_of_atoms": 0.18, "formation_energy_eV_per_atom": -0.06, "structure_is_from": "Alexandria"}, {"formula": "NiIr", "space_group": "I4_1/amd", "share_of_atoms": 0.1, "formation_energy_eV_per_atom": -0.021, "structure_is_from": "Alexandria"}], "energy_above_that_mixture_meV_per_atom": 16}, "structure": {"cell": {"a": 3.531, "c": 17.675}, "sites": [["Fe", "2g", 0, 0, 0.2037], ["Fe", "2g", 0, 0, 0.4011], ["Ni", "1c", 0.5, 0.5, 0], ["Ni", "2e", 0, 0.5, 0.5], ["Ni", "2h", 0.5, 0.5, 0.2029], ["Ni", "2h", 0.5, 0.5, 0.4011], ["Ni", "4i", 0, 0.5, 0.1043], ["Ni", "4i", 0, 0.5, 0.3022], ["Ir", "1a", 0, 0, 0]], "relaxed_in": "r²SCAN", "before_relaxation": {"source": "a calculated one from the Alexandria database", "space_group": "P4/mmm", "cell": {"a": 3.565, "c": 17.768}, "sites": [["Fe", "2g", 0, 0, 0.204], ["Fe", "2g", 0, 0, 0.4013], ["Ni", "1c", 0.5, 0.5, 0], ["Ni", "2e", 0, 0.5, 0.5], ["Ni", "2h", 0.5, 0.5, 0.2032], ["Ni", "2h", 0.5, 0.5, 0.4011], ["Ni", "4i", 0, 0.5, 0.1045], ["Ni", "4i", 0, 0.5, 0.3024], ["Ir", "1a", 0, 0, 0]]}}, "run_times": {"relaxation_and_ground_state": ["The learned potential PET-OMat, first guess at the structure, which DFT may not use (20 atoms): 13 s on 4 vCPUs (AMD EPYC).", "r²SCAN single point, 2 runs (20 atoms): 37 s (50 k-points, spin-polarised) and 39 s (256 k-points, light settings) on 4 vCPUs (Intel Xeon).", "r²SCAN single point, 18 runs (spin-polarised): from 22 s (20 atoms, 256 k-points, light settings) to 7.5 min (80 atoms, 64 k-points, light settings) on 16 vCPUs, summing to 26 min.", "r²SCAN relaxation, 2 runs (spin-polarised): 34 s (20 atoms, 256 k-points, 4 steps) and 3.5 min (40 atoms, 128 k-points, 5 steps) on 16 vCPUs (Intel Xeon).", "r²SCAN single point, 10 runs (40 atoms, 128 k-points, spin-polarised, light settings): 35 s to 8.7 min each on 16 vCPUs, summing to 32 min.", "r²SCAN relaxation (40 atoms, 128 k-points, spin-polarised, 6 steps): 3.8 min on 16 vCPUs (AMD EPYC).", "r²SCAN single point with band energies (20 atoms, 1,014 k-points, bands at 130 k-points, spin-polarised): 1.7 min on 16 vCPUs (Intel Xeon).", "r²SCAN single point with density of states (20 atoms, 98 k-points, 784-point k-mesh for the density of states, spin-polarised): 44 s on 16 vCPUs (Intel Xeon).", "r²SCAN+SOC single point with density of states (20 atoms, 98 k-points, 784-point k-mesh for the density of states): 3.6 min on 16 vCPUs (Intel Xeon).", "Together these used 19 vCPU-hours."]}}